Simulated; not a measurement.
{"material": "amorphous Ho₂O₃ on monolayer WSe₂", "family": "amorphous insulators on monolayer channels", "design": {"channel": "WSe2", "host": "Ho", "guest": null, "share": 0.4, "nitrogen": 0}, "what": "one periodic stack of amorphous Ho₂O₃ and monolayer WSe₂, with two interfaces", "formula": "Ho46W12H8O73Se24", "method": "A stack is periodic, with one perfect trigonal prismatic sheet of 12 formula units between the two faces of a film of the insulator. The film was melted and quenched alone by the learned potential PET-MAD, with every mass set to 25 u, and four hydrogens on each face, which extra anions balance (two H₂O in an oxide). Restraints kept it within 21 Å, the anions apart, and each hydrogen on an anion near its face. That potential, with D3's dispersion, laid the sheet on the film and set the stack's height. Then r²SCAN+rVV10 relaxed its atoms for up to about eight steps at Γ, and r²SCAN at one other k-point lined up the sheet and the film's middle by the potentials at their atoms. The insulator's edges are medians over 6 cells of the glass alone, which PET-MAD quenched and r²SCAN relaxed. They are from PBE0 with 1/ε∞ of exact exchange, in one snapshot of PET-MAD's zero-point and 300 K vibrations. The sheet is cut from the 2H crystal, as r²SCAN+rVV10 relaxes that. Its edges are the free sheet's in HSE06, each moved as spin–orbit coupling moves r²SCAN's. The code is our DFT code, but for the crystal, the spin–orbit shifts and the glass's ε∞, which are VASP's.", "check_against_measurements": {"summary": "This method failed its check, against 20 barriers for holes by photoemission on MoS₂ and WS₂ of one or more layers. A change of insulator was 1.31 eV off (root mean square), where 0.5 was allowed and predicting no change gives 1.28. The values were 1.0 eV off, and the worst, one each of TiO₂ and ZnO, 2.5 eV. Three changes of channel on silica were 0.95 eV off, against 0.57. Six conduction edges by internal photoemission were from 0.4 eV too low to 1.4 eV too high. These figures are from before hydrogen was tethered to the anions in the melt. The channel's gap, which the barrier for electrons subtracts, is unchecked, as are the density, the permittivity and the bonds.", "properties": {}}, "known_limit": "Where our DFT code holds a lanthanide's 4f shell in the core, it uses pslibrary's PAW files with an added f projector. That projector was set by agreement with VASP, so a repeat in VASP isn't wholly independent.", "caveats": ["The barriers rest on the dipoles of the film's faces, which the potential and the assumed amount of hydrogen set, and the standard errors leave that out. The potential feels no long-range field, and nothing keeps a film unpolarised. So a stack's barriers are for the film's middle, between faces whose own can differ by 2 eV. An insulator that is grown on a sheet may meet it quite differently, and its screening of the sheet's gap isn't included.", "A stack has a gap if r²SCAN gives it over 0.3 eV at its one k-point. The others are averaged in, and the mean is unsound if they are the majority.", "The learned potential treated Ho as Y. DFT has Ho with its 4f shell in the core, so the edges leave out any 4f levels.", "By our own rule, a cell is partly crystallised if its cations' strongest Bragg peak is over half a perfect crystal's. Glassy ones have 0.15 to 0.4 of it, and some lie between.", "The hybrid's gaps of these glasses can miss those of real films by about 2 eV either way. Silica's is 9.9 eV against a measured 8.9 (Afanas'ev and Stesmans, 2000).", "The quick quench leaves defects in some films, such as molecules of water, or silicon with under four anions."], "this_stack": {"electron_barrier_ev": 2.658, "hole_barrier_ev": 0.824, "r2scan_gap_at_one_k_point_ev": 1.438}, "mean_of_all_stacks": {"electron_barrier_ev": 2.471, "hole_barrier_ev": 1.01, "percent_with_a_gap": 100.0}, "partly_crystallised": false, "strongest_bragg_peak_of_the_cations": 0.44, "closest_pair_across_without_hydrogen": {"atoms": "Se–O", "angstrom": 3.01}, "hydrogens_on_no_anion": 0, "oxygens_with_two_or_more_hydrogens": 0, "quench_ps": 14.7, "structure_from_learned_potential": {"lattice_angstrom": [[11.424, 0.0, 0.0], [-5.712, 9.894, 0.0], [0.0, 0.0, 24.493]], "sites_fractional": [["W", 0.1551, 0.6405, 0.073], ["Se", 0.8215, 0.3062, 0.0032], ["Se", 0.8205, 0.3051, 0.1388], ["W", 0.3208, 0.9725, 0.072], ["Se", 0.9891, 0.6402, 0.0039], ["Se", 0.986, 0.6387, 0.139], ["W", 0.1543, 0.1397, 0.0725], ["Se", 0.8194, 0.8051, 0.0036], ["Se", 0.8213, 0.8077, 0.1399], ["W", 0.3206, 0.4714, 0.074], ["Se", 0.9882, 0.139, 0.0034], ["Se", 0.9869, 0.1388, 0.1406], ["W", 0.4861, 0.8063, 0.0731], ["Se", 0.1548, 0.4724, 0.007], ["Se", 0.1525, 0.4717, 0.1409], ["W", 0.484, 0.3032, 0.0714], ["Se", 0.1546, 0.9736, 0.0041], ["Se", 0.1549, 0.9727, 0.1398], ["W", 0.6537, 0.6415, 0.0729], ["Se", 0.3193, 0.3066, 0.0045], ["Se", 0.3208, 0.3046, 0.1411], ["W", 0.8216, 0.9732, 0.0717], ["Se", 0.4853, 0.6386, 0.0061], ["Se", 0.4874, 0.6403, 0.1416], ["W", 0.6538, 0.1394, 0.0709], ["Se", 0.3205, 0.8055, 0.0045], ["Se", 0.3201, 0.8071, 0.1412], ["W", 0.8211, 0.4721, 0.0714], ["Se", 0.4861, 0.138, 0.0032], ["Se", 0.4884, 0.1396, 0.1396], ["W", 0.9874, 0.8073, 0.0717], ["Se", 0.6535, 0.4748, 0.0053], ["Se", 0.6514, 0.4696, 0.1377], ["W", 0.9868, 0.3043, 0.072], ["Se", 0.6527, 0.9707, 0.0038], ["Se", 0.6551, 0.9744, 0.139], ["Ho", 0.0914, 0.88, 0.795], ["Ho", 0.6603, 0.3797, 0.4883], ["Ho", 0.7306, 0.9131, 0.5894], ["O", 0.4103, 0.6013, 0.4769], ["O", 0.2296, 0.8059, 0.7933], ["O", 0.9056, 0.1949, 0.3212], ["O", 0.0766, 0.2811, 0.51], ["O", 0.8439, 0.4992, 0.6505], ["O", 0.9575, 0.1147, 0.7443], ["Ho", 0.397, 0.6108, 0.3746], ["O", 0.4028, 0.2123, 0.7353], ["O", 0.0657, 0.936, 0.7112], ["O", 0.5206, 0.4967, 0.6544], ["O", 0.6698, 0.3455, 0.7839], ["O", 0.9609, 0.0356, 0.5891], ["Ho", 0.6267, 0.382, 0.262], ["Ho", 0.4536, 0.9698, 0.3876], ["O", 0.3835, 0.6738, 0.7829], ["O", 0.5818, 0.8945, 0.4273], ["O", 0.3068, 0.7449, 0.3999], ["O", 0.5982, 0.1773, 0.4297], ["O", 0.5347, 0.166, 0.642], ["O", 0.5207, 0.502, 0.7964], ["O", 0.0155, 0.744, 0.4143], ["O", 0.7705, 0.6517, 0.7309], ["Ho", 0.7495, 0.2857, 0.6151], ["Ho", 0.9778, 0.3935, 0.4773], ["Ho", 0.6538, 0.7121, 0.2865], ["O", 0.9477, 0.0017, 0.4], ["O", 0.8677, 0.7643, 0.327], ["O", 0.4206, 0.2216, 0.278], ["O", 0.3339, 0.3205, 0.8765], ["O", 0.3193, 0.3824, 0.5696], ["Ho", 0.3016, 0.3737, 0.4797], ["Ho", 0.9609, 0.0906, 0.8322], ["O", 0.0989, 0.6123, 0.5221], ["Ho", 0.849, 0.8895, 0.7229], ["O", 0.1766, 0.1578, 0.3261], ["Ho", 0.7296, 0.675, 0.8219], ["Ho", 0.9967, 0.332, 0.7266], ["Ho", 0.0561, 0.6037, 0.6253], ["Ho", 0.7327, 0.6052, 0.6246], ["O", 0.2325, 0.822, 0.6378], ["Ho", 0.1029, 0.2623, 0.598], ["Ho", 0.0974, 0.5974, 0.8177], ["O", 0.6255, 0.0618, 0.3309], ["Ho", 0.4394, 0.5965, 0.5938], ["O", 0.2066, 0.5558, 0.883], ["O", 0.5075, 0.9313, 0.7247], ["Ho", 0.5547, 0.8924, 0.811], ["O", 0.6332, 0.3981, 0.5759], ["O", 0.9588, 0.7316, 0.5941], ["Ho", 0.3069, 0.7564, 0.716], ["Ho", 0.3243, 0.7368, 0.4925], ["O", 0.1915, 0.3603, 0.7715], ["O", 0.1832, 0.1693, 0.4447], ["O", 0.317, 0.0799, 0.5757], ["O", 0.6992, 0.7895, 0.6606], ["O", 0.9141, 0.5326, 0.3115], ["Ho", 0.1137, 0.953, 0.616], ["Ho", 0.428, 0.2819, 0.6251], ["Ho", 0.7845, 0.5994, 0.3838], ["O", 0.9375, 0.6518, 0.8169], ["O", 0.6666, 0.8044, 0.7737], ["Ho", 0.4334, 0.9696, 0.5952], ["O", 0.0849, 0.9319, 0.5117], ["Ho", 0.7368, 0.2448, 0.8475], ["O", 0.4505, 0.7878, 0.5652], ["Ho", 0.761, 0.9776, 0.3704], ["O", 0.4466, 0.3001, 0.4673], ["Ho", 0.3913, 0.2571, 0.37], ["O", 0.5628, 0.7017, 0.8735], ["O", 0.6207, 0.3945, 0.3508], ["Ho", 0.6372, 0.7294, 0.4729], ["O", 0.8512, 0.4563, 0.4268], ["Ho", 0.476, 0.2929, 0.8189], ["O", 0.3182, 0.3969, 0.3856], ["O", 0.3639, 0.6288, 0.6685], ["Ho", 0.0759, 0.2473, 0.377], ["O", 0.1653, 0.0912, 0.8216], ["O", 0.5431, 0.0878, 0.8189], ["Ho", 0.0956, 0.6368, 0.369], ["Ho", 0.9727, 0.7144, 0.5025], ["O", 0.767, 0.0675, 0.8514], ["Ho", 0.6735, 0.0777, 0.4885], ["O", 0.0346, 0.9523, 0.2574], ["Ho", 0.0803, 0.9317, 0.3578], ["O", 0.6482, 0.6928, 0.5604], ["O", 0.1336, 0.7938, 0.3092], ["O", 0.7471, 0.9255, 0.2812], ["O", 0.7544, 0.6139, 0.4731], ["Ho", 0.5237, 0.6307, 0.7218], ["Ho", 0.5637, 0.1454, 0.7296], ["Ho", 0.9889, 0.0541, 0.4891], ["O", 0.9332, 0.3825, 0.8054], ["O", 0.1085, 0.4539, 0.4014], ["Ho", 0.7578, 0.1137, 0.2588], ["O", 0.0728, 0.5709, 0.7217], ["O", 0.7878, 0.2991, 0.5239], ["O", 0.4099, 0.9584, 0.4967], ["O", 0.6269, 0.3384, 0.8902], ["Ho", 0.8383, 0.4998, 0.7413], ["O", 0.445, 0.6378, 0.2928], ["O", 0.9022, 0.8841, 0.8181], ["O", 0.0148, 0.3772, 0.6308], ["O", 0.7531, 0.3006, 0.2691], ["Ho", 0.1963, 0.18, 0.7373], ["Ho", 0.3001, 0.0738, 0.4847], ["Ho", 0.959, 0.7265, 0.2584], ["O", 0.2048, 0.1834, 0.6489], ["O", 0.7686, 0.9393, 0.5007], ["O", 0.6631, 0.0607, 0.5811], ["Ho", 0.7613, 0.2788, 0.3672], ["O", 0.7819, 0.2584, 0.7044], ["O", 0.8548, 0.185, 0.4291], ["O", 0.7296, 0.5938, 0.2434], ["Ho", 0.3442, 0.503, 0.8353], ["O", 0.3038, 0.0371, 0.3925], ["O", 0.6299, 0.6868, 0.3814], ["H", 0.8749, 0.4491, 0.2889], ["H", 0.9546, 0.9612, 0.2605], ["H", 0.3395, 0.1574, 0.2598], ["H", 0.1478, 0.1262, 0.2891], ["H", 0.5894, 0.3251, 0.9262], ["H", 0.5671, 0.7135, 0.9125], ["H", 0.2574, 0.2303, 0.8682], ["H", 0.174, 0.5221, 0.9192]]}, "structure_after_r2scan": {"lattice_angstrom": [[11.424, 0.0, 0.0], [-5.712, 9.894, 0.0], [0.0, 0.0, 24.493]], "sites_fractional": [["W", 0.1627, 0.6004, 0.0759], ["Se", 0.8285, 0.2673, 0.0065], ["Se", 0.8293, 0.265, 0.1428], ["W", 0.3289, 0.9319, 0.0753], ["Se", 0.9956, 0.5996, 0.0075], ["Se", 0.995, 0.5998, 0.1441], ["W", 0.1615, 0.0995, 0.0753], ["Se", 0.8286, 0.7665, 0.007], ["Se", 0.8288, 0.7688, 0.1431], ["W", 0.3296, 0.4329, 0.0757], ["Se", 0.9962, 0.0999, 0.0061], ["Se", 0.9955, 0.1003, 0.1437], ["W", 0.4944, 0.7654, 0.0757], ["Se", 0.1632, 0.4336, 0.0078], ["Se", 0.1619, 0.432, 0.1436], ["W", 0.4939, 0.2648, 0.075], ["Se", 0.1621, 0.9327, 0.0071], ["Se", 0.1632, 0.9335, 0.1437], ["W", 0.6617, 0.6011, 0.0759], ["Se", 0.3282, 0.2662, 0.0069], ["Se", 0.328, 0.2655, 0.1437], ["W", 0.8301, 0.9349, 0.0747], ["Se", 0.4951, 0.5992, 0.0073], ["Se", 0.4954, 0.5997, 0.1446], ["W", 0.6615, 0.0998, 0.0744], ["Se", 0.3285, 0.7653, 0.007], ["Se", 0.3289, 0.7663, 0.1444], ["W", 0.8287, 0.4329, 0.0757], ["Se", 0.4943, 0.0986, 0.0065], ["Se", 0.4954, 0.0991, 0.1435], ["W", 0.9955, 0.7669, 0.0754], ["Se", 0.6628, 0.4351, 0.0081], ["Se", 0.6601, 0.4319, 0.1427], ["W", 0.9954, 0.2655, 0.0747], ["Se", 0.661, 0.9321, 0.0068], ["Se", 0.6626, 0.9341, 0.1431], ["Ho", 0.091, 0.8949, 0.7905], ["Ho", 0.6585, 0.3905, 0.4878], ["Ho", 0.7228, 0.9201, 0.5872], ["O", 0.4072, 0.6102, 0.4776], ["O", 0.2252, 0.8161, 0.7878], ["O", 0.8999, 0.2014, 0.3243], ["O", 0.0748, 0.2888, 0.5091], ["O", 0.8412, 0.5094, 0.6491], ["O", 0.9584, 0.1294, 0.7385], ["Ho", 0.3908, 0.6186, 0.377], ["O", 0.4015, 0.2274, 0.7324], ["O", 0.0677, 0.951, 0.708], ["O", 0.5187, 0.5092, 0.6515], ["O", 0.6657, 0.3585, 0.7814], ["O", 0.9568, 0.0449, 0.5884], ["Ho", 0.6295, 0.3974, 0.27], ["Ho", 0.452, 0.9797, 0.3917], ["O", 0.3877, 0.6909, 0.7783], ["O", 0.5789, 0.9028, 0.429], ["O", 0.3029, 0.7541, 0.4021], ["O", 0.5974, 0.1875, 0.4322], ["O", 0.5329, 0.1785, 0.6396], ["O", 0.52, 0.5197, 0.7923], ["O", 0.0134, 0.7556, 0.4157], ["O", 0.7701, 0.6647, 0.7272], ["Ho", 0.7451, 0.2976, 0.6135], ["Ho", 0.9778, 0.4054, 0.4787], ["Ho", 0.6502, 0.7224, 0.2918], ["O", 0.9474, 0.0134, 0.4012], ["O", 0.8658, 0.776, 0.3293], ["O", 0.422, 0.2459, 0.28], ["O", 0.3361, 0.3427, 0.8743], ["O", 0.315, 0.3913, 0.569], ["Ho", 0.299, 0.3822, 0.4801], ["Ho", 0.9625, 0.1052, 0.8249], ["O", 0.0974, 0.6228, 0.5215], ["Ho", 0.8518, 0.9049, 0.7171], ["O", 0.1725, 0.1649, 0.3272], ["Ho", 0.731, 0.6933, 0.8147], ["Ho", 0.9927, 0.3452, 0.7233], ["Ho", 0.0524, 0.614, 0.6245], ["Ho", 0.7313, 0.616, 0.623], ["O", 0.2317, 0.8312, 0.6346], ["Ho", 0.099, 0.271, 0.597], ["Ho", 0.0928, 0.6113, 0.8132], ["O", 0.6233, 0.073, 0.3348], ["Ho", 0.4384, 0.6053, 0.5915], ["O", 0.2, 0.5657, 0.8792], ["O", 0.5037, 0.9441, 0.7183], ["Ho", 0.5569, 0.9042, 0.8048], ["O", 0.6321, 0.4092, 0.5747], ["O", 0.9576, 0.742, 0.5936], ["Ho", 0.3055, 0.7684, 0.7122], ["Ho", 0.3235, 0.7475, 0.4936], ["O", 0.1884, 0.3712, 0.7701], ["O", 0.1822, 0.1781, 0.4445], ["O", 0.3167, 0.09, 0.5749], ["O", 0.6966, 0.7982, 0.6577], ["O", 0.906, 0.5458, 0.3143], ["Ho", 0.114, 0.9644, 0.6139], ["Ho", 0.426, 0.2933, 0.6232], ["Ho", 0.7848, 0.6105, 0.3866], ["O", 0.9356, 0.667, 0.813], ["O", 0.6704, 0.8212, 0.7675], ["Ho", 0.4334, 0.9813, 0.5946], ["O", 0.0838, 0.9422, 0.5121], ["Ho", 0.7324, 0.2538, 0.8416], ["O", 0.4615, 0.804, 0.5628], ["Ho", 0.7604, 0.9913, 0.3743], ["O", 0.443, 0.3085, 0.4682], ["Ho", 0.3857, 0.2651, 0.3727], ["O", 0.5636, 0.7221, 0.868], ["O", 0.6202, 0.4045, 0.3571], ["Ho", 0.6332, 0.7395, 0.4733], ["O", 0.8534, 0.4691, 0.4283], ["Ho", 0.4748, 0.3143, 0.8142], ["O", 0.3137, 0.4057, 0.3865], ["O", 0.3641, 0.6419, 0.6652], ["Ho", 0.0737, 0.2556, 0.379], ["O", 0.1656, 0.1049, 0.8173], ["O", 0.5461, 0.0935, 0.8128], ["Ho", 0.092, 0.6474, 0.3717], ["Ho", 0.9712, 0.7243, 0.5036], ["O", 0.7727, 0.0849, 0.8469], ["Ho", 0.6748, 0.0902, 0.4897], ["O", 0.0261, 0.9593, 0.2555], ["Ho", 0.0793, 0.9413, 0.3608], ["O", 0.6461, 0.701, 0.5592], ["O", 0.1265, 0.8019, 0.3115], ["O", 0.7428, 0.9346, 0.286], ["O", 0.7542, 0.6251, 0.4741], ["Ho", 0.5253, 0.6469, 0.7169], ["Ho", 0.5603, 0.1577, 0.7266], ["Ho", 0.9879, 0.063, 0.4901], ["O", 0.9287, 0.3988, 0.8006], ["O", 0.1036, 0.462, 0.4019], ["Ho", 0.751, 0.1211, 0.2641], ["O", 0.0699, 0.5823, 0.7186], ["O", 0.7866, 0.3109, 0.5233], ["O", 0.407, 0.9674, 0.4961], ["O", 0.6082, 0.323, 0.8884], ["Ho", 0.8362, 0.5114, 0.7389], ["O", 0.4427, 0.6511, 0.2956], ["O", 0.9027, 0.9002, 0.8105], ["O", 0.014, 0.3887, 0.6296], ["O", 0.7516, 0.3104, 0.2729], ["Ho", 0.1952, 0.1935, 0.7335], ["Ho", 0.2982, 0.0837, 0.4853], ["Ho", 0.9521, 0.7368, 0.2616], ["O", 0.2034, 0.1932, 0.6461], ["O", 0.7679, 0.9495, 0.4994], ["O", 0.663, 0.0741, 0.5806], ["Ho", 0.7608, 0.2884, 0.3709], ["O", 0.7783, 0.2717, 0.7035], ["O", 0.8526, 0.1957, 0.4305], ["O", 0.722, 0.6039, 0.2457], ["Ho", 0.3419, 0.5194, 0.8298], ["O", 0.3013, 0.0461, 0.3938], ["O", 0.6243, 0.6911, 0.383], ["H", 0.8702, 0.4606, 0.2929], ["H", 0.9472, 0.9691, 0.2614], ["H", 0.3356, 0.1938, 0.2628], ["H", 0.139, 0.1287, 0.2909], ["H", 0.5537, 0.2921, 0.9208], ["H", 0.5724, 0.7413, 0.9066], ["H", 0.2598, 0.2526, 0.8665], ["H", 0.1615, 0.5182, 0.9127]]}, "definitions": "The barrier for holes is the channel's valence edge less the insulator's, and that for electrons is the insulator's conduction edge less the channel's. By our own rule, the glass's valence edge passes over one filled level for every 20 anions, which in oxides usually puts it 0.2 to 0.7 eV under the highest, and with nitrogen can put it further. Its conduction edge passes over up to as many empty levels that are spread over fewer than ten atoms.", "run_times": ["r²SCAN and HSE06 on the channel in our DFT code, 2 runs (3 to 12 atoms): 24 to 45 s each on 16 vCPUs (AMD EPYC, Intel Xeon).", "melt, quench and vibrations of the glass with PET-MAD, 6 runs (95 atoms): 888 to 1,069 s each on 4 vCPUs (Intel Xeon).", "r²SCAN relaxation of the glass in our DFT code, 6 runs (95 atoms): 86 to 418 s each on 16 vCPUs (AMD EPYC).", "levels of the glass in our DFT code, once with HSE06 and twice with dielectric-dependent PBE0, 6 runs (95 atoms): 182 to 625 s each on 16 vCPUs (AMD EPYC, Intel Xeon).", "melt and quench of the film with PET-MAD, 16 runs (127 atoms): 2,087 to 2,541 s each on 4 vCPUs (AMD EPYC).", "relaxation of the sheet on the film with PET-MAD and D3, 16 runs (163 atoms): 475 to 734 s each on 4 vCPUs (AMD EPYC).", "r²SCAN+rVV10 relaxation of the stack in our DFT code, 16 runs (163 atoms): 100 to 213 s each on 16 vCPUs (AMD EPYC, Intel Xeon)."]}